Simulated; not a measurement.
{"formula": "RbIn2PuBr6", "space_group": "P1", "property": "effective masses", "method": {"name": "r²SCAN+rVV10 without spin–orbit coupling or phonons, as the bare bands' conductivity masses, averaged over each edge's carriers at 300 K", "program": "The DFT code and BoltzTraP2 26.3.1"}, "notes": ["A carrier's mass is the harmonic mean over directions.", "The distance to the next band is the least at one k-point, among the states within 0.1 eV of the edge.", "The moments are held in their order, which a real crystal may have lost at 300 K. Another order, even of nearly the same energy, can halve or double a heavy mass.", "Values are capped at 50 mₑ. A heavier mass is only rough, and the interpolation's noise can make it far too light.", "In reality an actinide's 5f bands are much changed by spin–orbit coupling and by correlation, which are left out, so the figures for any edge that is made of them are only a rough guide.", "The remaining notes are on the crystal's structure and ground state.", "A partly filled 5f shell has several states in r²SCAN, and a calculation can end in one that is up to 0.1 eV per atom above the lowest, with another gap and another ranking of the magnetic orders. An order of the 5f electrons can distort a crystal far more here than it really does: in our tests it strained a cubic one by 3.5%.", "r²SCAN puts the filled 5f levels of plutonium too high and the empty ones too low, so the real gap may be much wider than r²SCAN's, as it was by 1.5 to 2 eV in our tests of three dioxides.", "With spin–orbit coupling a gap in r²SCAN+rVV10 is usually too narrow, so it needn't be nearer the real one than the gap without.", "r²SCAN+rVV10 can choose the wrong magnetic order, or give one to a crystal that really has none."], "caution": "Some of these results are doubtful; see the notes after them.", "values": {"electron_mass_mₑ": "over 50", "electron_masses_by_direction_mₑ": {"at 13° from b": "over 50", "at 12° from c": "over 50", "normal to the bc plane": "over 50"}, "electron_density_of_states_mass_mₑ": 23, "effective_density_of_conduction_states_at_300_K_per_cm3": 2.7e+21, "distance_to_the_next_conduction_band_of_its_spin_eV": 0.02, "hole_mass_mₑ": "over 50", "hole_masses_by_direction_mₑ": {"at 3° from [01−1]": "over 50", "at 6° from [011]": "over 50", "at 3° from the normal to the bc plane": "over 50"}, "hole_density_of_states_mass_mₑ": 20, "effective_density_of_valence_states_at_300_K_per_cm3": 2.2e+21, "distance_to_the_next_valence_band_of_its_spin_eV": 0.16}, "structure": {"cell": {"a": 7.784, "b": 7.818, "c": 8.034, "alpha": 64.08, "beta": 63.92, "gamma": 63.35}, "sites": [["Rb", "1a", 0, 0, 0], ["In", "1a", 0.2318, 0.2369, 0.2209], ["In", "1a", 0.7526, 0.7615, 0.7416], ["Pu", "1a", 0.5269, 0.5372, 0.5215], ["Br", "1a", 0.1855, 0.3987, 0.7763], ["Br", "1a", 0.3612, 0.9134, 0.6038], ["Br", "1a", 0.4011, 0.781, 0.1817], ["Br", "1a", 0.6157, 0.3859, 0.8842], ["Br", "1a", 0.7746, 0.1974, 0.3807], ["Br", "1a", 0.9056, 0.6168, 0.3796]], "relaxed_in": "r²SCAN+rVV10", "starting_structure": "a calculated one from the Alexandria database"}, "ground_state": {"method": "r²SCAN+rVV10", "program": "dft", "energy_above_hull_meV_per_atom": 68, "magnetic_order": "antiferromagnetic"}, "notes_on_the_results": {"notes": ["Electrons: 210 mₑ at 13° from b, 400 at 12° from c and 17000 normal to the bc plane, with a harmonic mean of 410. Their density-of-states mass, with all bands and valleys, is 22.6 mₑ. At the edge's own wavevector, the next band of its spin lies 0.03 eV higher. Among the states within 0.1 eV of the edge, that vertical distance falls to about 0.02 eV.", "Holes: 1000 mₑ at 3° from [01−1], 2900 at 6° from [011] and 8400 at 3° from the normal to the bc plane, with a harmonic mean of 2100. Their density-of-states mass, with all bands and valleys, is 19.8 mₑ. At the edge's own wavevector, the next band of its spin lies 0.17 eV lower. Among the states within 0.1 eV of the edge, that vertical distance falls to about 0.16 eV.", "The gap of these bands, 1.10 eV, is well under HSE06's, 2.85, so their edges may be other states than the real ones, or have other shapes.", "The magnetic cell is twice as large as the crystal's primitive cell. That folds the bands, so the next band can be the same one, brought from another wavevector.", "The remaining notes are on the crystal's structure and ground state.", "The crystal's relaxation began in space group R3 with 10 atoms in the primitive cell, and didn't keep that symmetry.", "The ground state's moments on plutonium are the spins alone, without the orbital moments that spin–orbit coupling brings. The real moments on plutonium, and their order, may be quite different, or they may vanish."], "on_the_method": {"known_error": "We have no test on magnets or on bands as narrow as its electrons' and holes', whose masses depend strongly on the functional, and whose real carriers often hop as small polarons."}}, "run_times": {"this_property": ["r²SCAN+rVV10 single point with band energies, 5 runs (20 atoms, 75 k-points, spin-polarised): from 6.9 min (bands at 1 k-point) to 30 min (bands at 320 k-points) on 16 vCPUs (Intel Xeon), summing to 77 min.", "BoltzTraP2, band interpolation and Boltzmann transport (20 atoms, 10 bands, 42 irreducible k-points): 3 s on 4 vCPUs (AMD EPYC).", "Together these used 20 vCPU-hours."]}}